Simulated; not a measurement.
{"formula": "RaAm(CO3)2F", "space_group": "R-3m", "property": "effective masses", "method": {"name": "r²SCAN without spin–orbit coupling or phonons, as the bare bands' conductivity masses, averaged over each edge's carriers at 300 K", "program": "The DFT code and BoltzTraP2 26.3.1"}, "notes": ["A carrier's mass is the harmonic mean over directions.", "The distance to the next band is the least at one k-point, among the states within 0.1 eV of the edge.", "The masses are averaged over magnetic domains.", "A density-of-states mass is that of one band with both spins which would hold as many carriers.", "The moments are held in their order, which a real crystal may have lost at 300 K. Another order, even of nearly the same energy, can halve or double a heavy mass.", "Values are capped at 50 mₑ. A heavier mass is only rough, and the interpolation's noise can make it far too light.", "In reality an actinide's 5f bands are much changed by spin–orbit coupling and by correlation, which are left out, so the figures for any edge that is made of them are only a rough guide.", "Coordinates of k are in the reciprocal axes of the conventional cell.", "The remaining notes are on the crystal's structure and ground state.", "Nearly all the compounds of Am and Ra from which the hull is built are copies of like elements' compounds, so a missing competing phase is likelier than usual.", "A partly filled 5f shell has several states in r²SCAN, and a calculation can end in one that is up to 0.1 eV per atom above the lowest, with another gap and another ranking of the magnetic orders. In our tests against measurement, r²SCAN bound trivalent americium too weakly, by about 0.8 eV for each Am atom, and tetravalent by 0.4. So it can make americium divalent where it really isn't.", "The ground state's moments on americium are the spins alone, without the orbital moments that spin–orbit coupling brings. In trivalent americium, the usual kind, the orbital moment cancels the spin, so americium may really have no moment.", "r²SCAN puts the filled 5f levels of americium too high and the empty ones too low, so the real gap may be much wider than r²SCAN's, as it was by 1.5 to 2 eV in our tests of three dioxides.", "With spin–orbit coupling a gap in r²SCAN is usually too narrow, so it needn't be nearer the real one than the gap without.", "r²SCAN can choose the wrong magnetic order, or give one to a crystal that really has none."], "caution": "Some of these results are doubtful; see the notes after them.", "values": {"electron_mass_mₑ": 19, "electron_masses_by_direction_mₑ": {"in the ab plane": 12, "along c": "over 50"}, "electron_density_of_states_mass_mₑ": 15, "effective_density_of_conduction_states_at_300_K_per_cm3": 1.5e+21, "conduction_bottom_at": "near k = (0.31, 0.31, 0)", "distance_to_the_next_conduction_band_of_its_spin_eV": 0.0, "distance_to_the_conduction_bottom_of_the_other_spin_eV": 2.57, "hole_mass_mₑ": 13, "hole_masses_by_direction_mₑ": {"in the ab plane": 8.7, "along c": "over 50"}, "hole_density_of_states_mass_mₑ": 8.4, "effective_density_of_valence_states_at_300_K_per_cm3": 6.1e+20, "valence_top_at": "Γ", "distance_to_the_next_valence_band_of_its_spin_eV": 0.0, "distance_to_the_valence_top_of_the_other_spin_eV": 1.02}, "structure": {"cell": {"a": 5.069, "c": 38.953}, "sites": [["Ra", "3a", 0, 0, 0], ["Ra", "3b", 0, 0, 0.5], ["Am", "6c", 0, 0, 0.2454], ["C", "6c", 0, 0, 0.1057], ["C", "6c", 0, 0, 0.3748], ["O", "18h", 0.1459, 0.8541, 0.1049], ["O", "18h", 0.1463, 0.8537, 0.3739], ["F", "6c", 0, 0, 0.1854]], "relaxed_in": "r²SCAN", "starting_structure": "a guess, made by putting other elements into another crystal's structure, with its cell estimated from like compounds, by learned potentials and a fit to DFT's volumes"}, "ground_state": {"method": "r²SCAN", "program": "dft", "energy_above_hull_meV_per_atom": 0, "magnetic_order": "ferromagnetic", "kind_of_order_is_decided_in_this_method": false}, "notes_on_the_results": {"notes": ["Electrons, whose edge lies at a point near k = (0.31, 0.31, 0): 12.5 mₑ in the ab plane and 1200 along c, with a harmonic mean of 18.6. Their density-of-states mass, that of one band with both spins which would hold as many carriers as all their valleys do, is 15.1 mₑ. At the edge's own wavevector, the next band of its spin lies 0.01 eV higher. Among the states within 0.1 eV of the edge, that vertical distance falls to zero. The other spin's edge lies about 2.57 eV higher.", "Holes, whose edge lies at Γ: 8.68 mₑ in the ab plane and 2800 along c, with a harmonic mean of 13.0. Their density-of-states mass, that of one band with both spins which would hold as many carriers as all their valleys do, is 8.40 mₑ. At the edge's own wavevector, the next band of its spin lies 0.01 eV lower. Among the states within 0.1 eV of the edge, that vertical distance falls to zero. The other spin's edge lies about 1.02 eV lower.", "The gap of these bands, 0.57 eV, is well under HSE06's, 3.22, so their edges may be other states than the real ones, or have other shapes.", "The remaining notes are on the crystal's structure and ground state.", "The magnetic order is undecided, since the lowest states are too close to rank with confidence.", "A distortion to a lower symmetry strains the crystal by up to 0.4% and shifts atoms by up to 0.04 Å, which is averaged out in the structure that is given."], "on_the_method": {"known_error": "We have no test on magnets or on bands as narrow as its electrons' and holes', whose masses depend strongly on the functional, and whose real carriers often hop as small polarons."}}, "run_times": {"this_property": ["r²SCAN single point with band energies, 4 runs (22 atoms, 144 k-points, spin-polarised): from 1.8 min (bands at 57 k-points) to 3.9 min (bands at 320 k-points) on 16 vCPUs (Intel Xeon), summing to 12 min.", "BoltzTraP2, band interpolation and Boltzmann transport (22 atoms, 8 bands, 151 irreducible k-points): 7 s on 4 vCPUs (AMD EPYC).", "Together these used 3.2 vCPU-hours."]}}